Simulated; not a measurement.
{"formula": "Sr4Pd2Ga3", "space_group": "C2/m", "property": "Bader charges", "method": {"name": "r²SCAN, with Bader's analysis of the density", "program": "our DFT code", "known_error": "In our tests on over 100 crystals, our DFT code's and VASP's mean charges of an element differed by 0.01 e in the median, and by about 0.3 e at most, in perchlorates, where our DFT code's match a calculation with all the electrons."}, "notes": ["Sites are numbered by element in the order of the structure's list, and are given only where an element's atoms differ by 0.05 e or more.", "A Bader charge is not an oxidation state: in a salt it's usually smaller, and in an alloy it also counts how the atoms share the space.", "Our own script averages the atoms' charges, and gives any maximum of the density on a bond between two like atoms of a non-metal or metalloid to those atoms.", "Electrons between the atoms, as in an electride, count as an atom's unless the density has a maximum there."], "values": {"mean_charges_e": {"Sr": 1.13, "Pd": -1.24, "Ga": -0.68}, "charges_of_unlike_sites_e": {"Sr1": 1.06, "Sr2": 1.2, "Ga1": -0.17, "Ga2": -0.93}, "mean_basin_volumes_Å3": {"Sr": 25.6, "Pd": 27.8, "Ga": 29.9}}, "structure": {"cell": {"a": 16.809, "b": 4.115, "c": 7.591, "beta": 109.32}, "sites": [["Sr", "4i", 0.2314, 0, 0.1899], ["Sr", "4i", 0.4242, 0, 0.6136], ["Pd", "4i", 0.4129, 0, 0.0475], ["Ga", "2a", 0, 0, 0], ["Ga", "4i", 0.0976, 0, 0.7551]], "relaxed_in": "r²SCAN", "starting_structure": "a calculated one from the Alexandria database"}, "ground_state": {"method": "r²SCAN", "program": "our DFT code", "energy_above_hull_meV_per_atom": 84, "magnetic_order": "none"}, "run_times": {"this_property": ["Our DFT code, r²SCAN single point with Bader charges (9 atoms, 405 k-points): 15 s on 16 vCPUs (AMD EPYC)."]}}